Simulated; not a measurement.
{"material": "amorphous SiO₂/largely crystalline HfO₂ with an oxide layer of 50% Gd and 50% P", "family": "dipole layers between amorphous silica and largely crystalline hafnia", "design": {"dopant": "P", "codopant": "Gd", "share": 50}, "added_cations_1e14_per_cm2": {"Gd": 3.63, "P": 3.63}, "method": "Learned potentials made this structure. NEP89 quenched the two films, and PET-MAD relaxed them, and then, with every mass set to 25 u, melted the middle of the stack at 5000 K, held it at 3200 K for 4.5 ps, cooled it to 1400 K in 9 ps and then to 100 K, and relaxed it. r²SCAN in VASP at 420 eV (PAW, Γ point, dipole correction) then relaxed it for up to 12 steps, towards 0.12 eV/Å. Atoms tagged 0 stayed where the potentials put them, and those tagged 2 moved as one body. A threshold shift is the vacuum step of a blank, which is the same stack with a layer of HfO₂, less this stack's. The learned potential is poor for open 4f shells, so it melted Y in place of Gd, and only the DFT relaxation tells the two apart. There Gd is trivalent, with its 4f electrons held in the core, so their levels are left out of the gap. In trials with P alone, no chain of bonds joined the silica to the hafnia in 3 of 16 cells. The shift of such a cell is that of two separate faces with the oxide between them, and not of a bonded gate stack. Our DFT code has no PAW file of Eu, Gd or Yb with 4f in the core, so VASP calculated these cells. The undoped ones are our DFT code's.", "check_against_measurements": "This method missed its check: for six elements, differences between mean shifts were 0.32 V off, where 0.25 was allowed and predicting no change gives 0.44. That supports a large change's direction, and not its size. The other quantities are unchecked. Measured with Gd alone, in other stacks: about −0.35 V from a cap of unknown dose, though +0.11 V without the gate's silicon overlayer (Caraveo-Frescas et al., Applied Physics Letters, 2012). No measured shift was compared for P.", "limits": "There is no silicon channel, gate metal or fixed charge, and the layer was put at the interface by hand. The potentials have no explicit long-range electrostatics. PET-MAD's energies favour large dipoles more than r²SCAN's do, so it probably exaggerates differences between layers. The slab's free faces can set its gap. The melt's height is fixed by an assumed volume for each oxide, which the added thickness mostly repeats.", "note": "This is one small glass. Its step scatters from glass to glass by 0.6 to 1.2 V, depending on the layer, so only the mean of many is a prediction. A state's shares are of its weight inside VASP's PAW spheres, and another division would give other shares.", "zero_of_the_shifts": "The blank only adds HfO₂ to HfO₂, which should shift nothing, yet its vacuum step lies 0.26 ± 0.05 V from that of the stack with no layer, for an unknown cause. So the zero of these shifts is unsure by about that much, and those from the blank were mostly more negative than the measured ones.", "threshold_shift_of_all_cells_V": {"mean": -0.364, "standard_error": 0.089, "cells": 127, "mean_from_the_stack_with_no_layer": -0.092}, "r2SCAN": {"vacuum_step_hafnia_less_silica_eV": -0.672, "slab_gap_eV": 4.165, "highest_filled_state_shares": {"Si": 0.01, "O": 0.98, "Hf": 0.0, "Gd": 0.01, "P": 0.0}, "lowest_empty_state_shares": {"Si": 0.0, "O": 0.15, "Hf": 0.83, "Gd": 0.02, "P": 0.0}, "threshold_shift_V": 0.276, "largest_force_left_eV_per_angstrom": 0.127, "dopants": {"Gd": {"effective_coordination_number": 5.45, "oxygen_bond_angstrom": 2.285, "share_of_its_oxygens_on_Si": 0.25, "share_of_its_oxygens_on_Hf": 0.5}, "P": {"effective_coordination_number": 3.96, "oxygen_bond_angstrom": 1.537, "share_of_its_oxygens_on_Si": 0.12, "share_of_its_oxygens_on_Hf": 0.5}}, "Si_O_Si_bridges": 44, "oxygens_on_one_Si": 8, "O_O_bonds": 0}, "structure_from_the_learned_potentials": {"cell_angstrom": [10.5, 10.5, 31.0], "elements": "Si O O Si Si Si Si O O Si Si O Si O O O O O O Si O O Si O O O O Si O Si O Si O O O O O O Si O O O Si O Si O Si Si O Si O Si Si O O Si O O O O O O O Si O Si O O O O O O O O O O Hf O O O O O O Hf Hf O Hf Hf Hf Hf O Hf O O Hf Hf Hf O O O O O O Hf Hf O O O O O O O Hf O O Hf O O O O O Hf O Hf O O O O O O O Hf O Hf O Hf Hf O O O Hf O Hf Hf O O Gd O P O O O Gd O O O O O P O Gd O O O O Gd P P", "tags": "111001111100101010001101100110101000101010111000011100101001101101110101111211211211111112111211211121221121112122111221211122121221121121112211111111111111111111111111", "positions_angstrom": [[0.583, 0.803, 12.821], [4.078, 4.286, 10.864], [3.558, 8.039, 11.61], [3.596, 3.694, 6.735], [5.059, 10.08, 8.555], [7.258, 3.903, 12.661], [1.445, 5.442, 13.094], [10.417, 9.868, 12.447], [9.428, 5.331, 16.544], [2.071, 7.477, 11.28], [6.963, 6.134, 8.323], [6.933, 4.547, 8.613], [10.133, 9.288, 10.957], [4.485, 0.013, 5.345], [5.666, 4.339, 12.928], [4.47, 0.942, 7.859], [1.672, 1.064, 11.668], [0.477, 1.61, 8.002], [4.698, 9.013, 7.407], [1.615, 8.083, 7.194], [2.995, 4.93, 13.235], [10.234, 5.758, 9.481], [4.222, 6.594, 6.688], [0.76, 4.646, 11.809], [7.688, 3.74, 11.072], [10.227, 4.294, 7.344], [6.672, 10.283, 8.722], [4.544, 9.273, 11.301], [3.747, 2.496, 12.761], [5.058, 1.201, 6.342], [7.39, 2.366, 13.33], [3.952, 9.093, 5.944], [10.012, 10.457, 9.835], [4.401, 7.62, 5.408], [2.312, 8.982, 5.985], [0.42, 6.954, 7.122], [4.54, 8.134, 17.261], [8.428, 6.353, 7.62], [4.297, 3.135, 9.724], [5.656, 6.439, 7.431], [0.996, 8.462, 10.606], [4.059, 3.789, 8.283], [3.244, 1.359, 11.722], [3.442, 1.855, 10.2], [7.206, 3.263, 9.567], [4.502, 2.638, 5.891], [7.608, 0.792, 7.823], [0.862, 3.185, 7.819], [8.03, 2.126, 8.694], [7.251, 7.833, 11.069], [1.469, 7.013, 12.716], [1.006, 5.04, 10.221], [9.959, 5.845, 7.861], [2.048, 3.235, 6.719], [8.755, 8.451, 10.929], [10.395, 0.1, 8.256], [6.886, 7.054, 9.672], [1.39, 3.783, 9.246], [3.802, 5.15, 6.087], [4.171, 9.709, 9.806], [4.158, 0.07, 12.223], [8.996, 0.065, 7.394], [0.649, 5.389, 14.519], [4.124, 4.051, 12.472], [0.916, 9.347, 7.995], [10.274, 6.3, 15.568], [5.794, 2.548, 9.851], [6.128, 9.035, 11.346], [6.688, 1.162, 6.507], [2.173, 6.178, 10.308], [2.917, 7.122, 7.603], [8.108, 4.808, 13.631], [5.923, 4.561, 20.522], [9.068, 9.603, 20.942], [0.797, 0.671, 21.18], [6.732, 0.184, 25.655], [8.076, 5.805, 17.956], [6.777, 6.816, 16.652], [8.662, 5.961, 24.015], [10.496, 2.076, 18.313], [3.835, 4.483, 18.076], [9.926, 3.92, 23.274], [1.58, 7.583, 18.925], [6.482, 3.246, 19.22], [1.821, 8.938, 17.418], [4.118, 6.974, 19.544], [3.989, 0.899, 19.959], [5.551, 6.567, 20.938], [0.107, 2.267, 22.278], [5.26, 5.761, 24.524], [9.203, 7.229, 21.761], [5.516, 2.286, 22.736], [3.407, 10.134, 21.513], [3.572, 9.352, 24.483], [6.992, 10.22, 20.882], [10.336, 5.833, 22.748], [7.599, 7.539, 23.309], [0.832, 3.938, 21.21], [5.125, 1.915, 18.211], [3.186, 4.637, 20.468], [6.644, 4.762, 25.499], [0.584, 7.429, 16.45], [0.364, 7.462, 23.779], [5.492, 9.803, 24.465], [2.873, 8.355, 20.402], [6.637, 8.269, 21.607], [7.406, 2.627, 23.565], [6.245, 6.009, 22.799], [8.314, 3.851, 18.838], [3.773, 2.158, 21.661], [1.984, 2.424, 23.4], [7.877, 0.294, 19.112], [2.736, 0.496, 23.227], [6.058, 7.831, 24.635], [0.051, 9.519, 18.594], [10.137, 7.795, 19.755], [3.71, 7.423, 22.116], [6.378, 0.216, 22.848], [4.618, 4.048, 23.502], [9.291, 2.342, 20.731], [3.506, 6.492, 25.027], [2.8, 3.98, 22.345], [5.426, 9.829, 19.734], [9.411, 8.89, 16.385], [8.541, 9.218, 23.926], [9.885, 0.752, 23.37], [0.519, 10.115, 16.309], [8.897, 2.348, 25.604], [8.731, 7.904, 18.067], [1.833, 5.587, 22.992], [4.452, 1.238, 24.051], [9.865, 0.639, 19.607], [6.57, 6.852, 19.174], [8.174, 0.877, 24.485], [9.696, 5.847, 19.454], [10.218, 9.228, 22.663], [8.298, 4.004, 24.7], [1.035, 8.184, 21.28], [6.068, 1.707, 20.743], [7.652, 9.733, 16.207], [2.456, 7.62, 23.783], [1.451, 9.551, 23.531], [5.02, 6.116, 17.747], [10.239, 3.794, 19.461], [8.228, 0.215, 13.915], [9.144, 7.385, 14.958], [0.861, 1.771, 16.139], [9.283, 2.159, 15.152], [2.818, 4.001, 19.102], [7.085, 6.966, 12.372], [5.07, 10.479, 16.72], [2.82, 2.477, 19.284], [7.062, 6.494, 14.397], [2.875, 8.607, 15.593], [9.764, 1.834, 12.698], [1.277, 1.077, 14.204], [5.295, 8.486, 14.747], [3.102, 1.609, 16.662], [8.712, 1.656, 13.843], [5.405, 2.077, 15.612], [6.195, 0.122, 14.741], [2.867, 9.928, 18.924], [6.341, 4.578, 17.686], [4.274, 6.379, 15.685], [1.455, 4.421, 18.555], [6.537, 9.026, 17.922], [4.614, 1.465, 16.763], [4.228, 7.925, 15.712]]}, "structure_after_r2SCAN": {"cell_angstrom": [10.5, 10.5, 31.0], "elements": "Si O O Si Si Si Si O O Si Si O Si O O O O O O Si O O Si O O O O Si O Si O Si O O O O O O Si O O O Si O Si O Si Si O Si O Si Si O O Si O O O O O O O Si O Si O O O O O O O O O O Hf O O O O O O Hf Hf O Hf Hf Hf Hf O Hf O O Hf Hf Hf O O O O O O Hf Hf O O O O O O O Hf O O Hf O O O O O Hf O Hf O O O O O O O Hf O Hf O Hf Hf O O O Hf O Hf Hf O O Gd O P O O O Gd O O O O O P O Gd O O O O Gd P P", "tags": "111001111100101010001101100110101000101010111000011100101001101101110101111211211211111112111211211121221121112122111221211122121221121121112211111111111111111111111111", "positions_angstrom": [[0.514, 0.664, 12.826], [4.161, 4.252, 10.86], [3.405, 8.035, 11.628], [3.596, 3.694, 6.735], [5.059, 10.08, 8.555], [7.298, 3.674, 12.627], [1.423, 5.281, 13.058], [10.401, 9.73, 12.406], [9.225, 4.658, 16.396], [1.952, 7.401, 11.306], [6.963, 6.134, 8.323], [6.933, 4.547, 8.613], [10.055, 9.223, 10.911], [4.485, 0.013, 5.345], [5.723, 4.24, 12.952], [4.47, 0.942, 7.859], [1.581, 1.109, 11.7], [0.477, 1.61, 8.002], [4.698, 9.013, 7.407], [1.615, 8.083, 7.194], [3.021, 4.919, 13.158], [10.207, 5.735, 9.485], [4.222, 6.594, 6.688], [0.76, 4.502, 11.764], [7.682, 3.596, 11.042], [10.227, 4.294, 7.344], [6.672, 10.283, 8.722], [4.429, 9.225, 11.305], [3.725, 2.473, 12.755], [5.058, 1.201, 6.342], [7.315, 2.174, 13.327], [3.952, 9.093, 5.944], [10.006, 10.434, 9.829], [4.401, 7.62, 5.408], [2.312, 8.982, 5.985], [0.42, 6.954, 7.122], [4.216, 7.306, 17.207], [8.428, 6.353, 7.62], [4.283, 3.101, 9.712], [5.656, 6.439, 7.431], [0.868, 8.324, 10.559], [4.059, 3.789, 8.283], [3.165, 1.349, 11.736], [3.4, 1.842, 10.21], [7.176, 3.234, 9.534], [4.502, 2.638, 5.891], [7.608, 0.792, 7.823], [0.862, 3.185, 7.819], [8.03, 2.126, 8.694], [7.182, 7.786, 11.095], [1.342, 6.868, 12.719], [0.976, 5.002, 10.218], [9.959, 5.845, 7.861], [2.048, 3.235, 6.719], [8.63, 8.482, 10.874], [10.395, 0.1, 8.256], [6.823, 7.035, 9.683], [1.39, 3.783, 9.246], [3.802, 5.15, 6.087], [4.177, 9.661, 9.793], [4.038, 0.022, 12.215], [8.996, 0.065, 7.394], [0.629, 4.994, 14.444], [4.164, 4.007, 12.465], [0.916, 9.347, 7.995], [10.103, 5.68, 15.502], [5.772, 2.49, 9.777], [6.001, 8.93, 11.482], [6.688, 1.162, 6.507], [2.152, 6.12, 10.327], [2.917, 7.122, 7.603], [8.235, 4.564, 13.519], [5.7, 3.654, 20.419], [8.818, 8.705, 20.85], [0.548, -0.212, 21.069], [6.438, -0.759, 25.534], [7.853, 4.963, 17.842], [6.512, 6.003, 16.601], [8.368, 5.017, 23.894], [10.221, 1.183, 18.298], [3.581, 3.626, 17.966], [9.632, 2.977, 23.152], [1.38, 6.774, 18.831], [6.306, 2.366, 19.127], [1.683, 8.159, 17.321], [3.891, 6.093, 19.456], [3.773, 0.008, 19.872], [5.318, 5.648, 20.814], [-0.176, 1.331, 22.202], [4.965, 4.817, 24.403], [8.943, 6.308, 21.659], [5.221, 1.357, 22.636], [3.168, 9.229, 21.418], [3.278, 8.409, 24.362], [6.735, 9.305, 20.782], [10.036, 4.904, 22.656], [7.304, 6.595, 23.188], [0.614, 2.935, 21.1], [4.985, 1.051, 18.122], [2.913, 3.72, 20.35], [6.35, 3.819, 25.378], [0.374, 6.742, 16.497], [0.07, 6.518, 23.658], [5.198, 8.86, 24.343], [2.631, 7.467, 20.317], [6.383, 7.345, 21.495], [7.112, 1.684, 23.444], [5.946, 5.088, 22.686], [8.111, 3.005, 18.704], [3.503, 1.254, 21.543], [1.69, 1.48, 23.278], [7.635, -0.62, 19.009], [2.442, -0.448, 23.106], [5.763, 6.888, 24.514], [-0.202, 8.659, 18.457], [9.938, 6.898, 19.622], [3.409, 6.508, 22.017], [6.083, -0.727, 22.726], [4.324, 3.104, 23.38], [9.003, 1.437, 20.646], [3.211, 5.549, 24.906], [2.504, 3.035, 22.225], [5.181, 8.939, 19.636], [9.3, 8.227, 16.465], [8.246, 8.275, 23.805], [9.59, -0.191, 23.249], [0.435, 9.438, 16.275], [8.602, 1.404, 25.483], [8.494, 7.056, 18.008], [1.538, 4.643, 22.871], [4.158, 0.295, 23.93], [9.612, -0.261, 19.555], [6.345, 5.934, 19.088], [7.88, -0.067, 24.364], [9.508, 4.963, 19.336], [9.925, 8.273, 22.573], [8.004, 3.06, 24.579], [0.773, 7.304, 21.168], [5.831, 0.799, 20.659], [7.497, 8.875, 15.994], [2.161, 6.676, 23.661], [1.156, 8.607, 23.41], [4.776, 5.244, 17.661], [9.992, 2.893, 19.392], [7.995, -0.074, 13.768], [9.05, 6.835, 14.946], [0.753, 1.144, 16.222], [9.107, 1.658, 15.213], [2.586, 3.091, 18.978], [7.109, 6.901, 12.393], [4.912, 9.642, 16.593], [2.637, 1.57, 19.133], [6.978, 6.097, 14.349], [2.624, 7.761, 15.469], [9.647, 1.615, 12.779], [1.23, 0.763, 14.217], [5.044, 7.642, 14.722], [3.001, 0.786, 16.568], [8.538, 1.34, 13.855], [5.311, 1.251, 15.54], [6.044, -0.674, 14.555], [2.636, 9.095, 18.872], [6.113, 3.729, 17.63], [3.993, 5.534, 15.674], [1.204, 3.441, 18.412], [6.316, 8.162, 17.778], [4.497, 0.629, 16.669], [3.96, 7.071, 15.652]]}, "run_times": ["melt and quench of 2 cells with the learned potential PET-MAD, 64 runs (168 atoms): 2,026 to 5,715 s each on 4 vCPUs (AMD EPYC, Intel Xeon).", "r²SCAN relaxation in VASP, 127 runs (168 atoms): 1,042 to 12,945 s each on 16 vCPUs (AMD EPYC, Intel Xeon).", "HSE06 single point in VASP, 4 runs (168 atoms): 2,112 to 3,821 s each on 16 vCPUs (AMD EPYC)."]}